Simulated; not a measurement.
{"formula": "RbNa2MnI6", "space_group": "P1", "property": "electric field gradients and quadrupole couplings", "method": {"name": "r²SCAN+U+rVV10 (U = 1.7 eV on Mn)", "program": "dft", "known_error": "In our tests on 74 crystals, none a known magnet or with a U, 83 quadrupole couplings lay typically 10% from the measured ones, but small ones can be far off, and in four salts with nearly degenerate d orbitals Fe's Mössbauer splittings were mostly 1.6 to 3 times too large."}, "notes": ["The gradients are for atoms at rest. Vzz is the tensor's principal value of largest size. A coupling is the size of eQVzz/h, for the isotope's tabulated quadrupole moment Q (Stone, IAEA, INDC(NDS)-0833, 2021). A site's number counts its element's sites in the structure's order.", "Spin–orbit coupling is left out, which can move the gradients at and beside I. In our tests it moved some heavy elements' by next to nothing, and Bi's in Bi₂Se₃ by over half.", "The gradients are those of the magnetic state, whose order, uneven filling of the orbitals or slight distortion can give a site a gradient or an asymmetry that the structure's symmetry forbids. Where it makes a site's atoms differ, the largest is given. An NQR line leaves out the hyperfine field of that order, which would split it.", "The remaining notes are on the crystal's structure and ground state.", "r²SCAN+U+rVV10 can choose the wrong magnetic order, or give one to a crystal that really has none."], "caution": "The crystal's structure or ground state is in some doubt; see the notes after the results.", "values": {"sites": {"Rb": {"Vzz_1e21_V_per_m2": 1.19, "asymmetry": 0.53, "isotope": "87Rb", "quadrupole_coupling_size_MHz": 3.83, "highest_NQR_line_MHz": 2.0}, "Na1": {"Vzz_1e21_V_per_m2": 0.54, "asymmetry": 0.53, "isotope": "23Na", "quadrupole_coupling_size_MHz": 1.35, "highest_NQR_line_MHz": 0.709}, "Na2": {"Vzz_1e21_V_per_m2": 0.53, "asymmetry": 0.32, "isotope": "23Na", "quadrupole_coupling_size_MHz": 1.33, "highest_NQR_line_MHz": 0.677}, "Mn": {"Vzz_1e21_V_per_m2": -1.22, "asymmetry": 0.78, "isotope": "55Mn", "quadrupole_coupling_size_MHz": 9.75, "highest_NQR_line_MHz": 2.67}, "I1": {"Vzz_1e21_V_per_m2": 30.8, "asymmetry": 0.28, "Vzz_axis": "towards a neighbouring Mn", "isotope": "127I", "quadrupole_coupling_size_MHz": 512, "highest_NQR_line_MHz": 151}, "I2": {"Vzz_1e21_V_per_m2": 50.6, "asymmetry": 0.27, "Vzz_axis": "towards a neighbouring Mn", "isotope": "127I", "quadrupole_coupling_size_MHz": 842, "highest_NQR_line_MHz": 249}, "I3": {"Vzz_1e21_V_per_m2": 39.3, "asymmetry": 0.21, "Vzz_axis": "towards a neighbouring Mn", "isotope": "127I", "quadrupole_coupling_size_MHz": 655, "highest_NQR_line_MHz": 195}, "I4": {"Vzz_1e21_V_per_m2": -6.31, "asymmetry": 0.71, "Vzz_axis": "at 73° to its shortest bond (to Na)", "isotope": "127I", "quadrupole_coupling_size_MHz": 105, "highest_NQR_line_MHz": 29.1}, "I5": {"Vzz_1e21_V_per_m2": 51.6, "asymmetry": 0.2, "Vzz_axis": "towards a neighbouring Mn", "isotope": "127I", "quadrupole_coupling_size_MHz": 859, "highest_NQR_line_MHz": 256}, "I6": {"Vzz_1e21_V_per_m2": 32.6, "asymmetry": 0.27, "Vzz_axis": "towards a neighbouring Mn", "isotope": "127I", "quadrupole_coupling_size_MHz": 543, "highest_NQR_line_MHz": 161}}}, "structure": {"cell": {"a": 7.523, "b": 7.757, "c": 7.79, "alpha": 68.86, "beta": 68.56, "gamma": 74.14}, "sites": [["Rb", "1a", 0, 0, 0], ["Na", "1a", 0.2367, 0.1904, 0.3341], ["Na", "1a", 0.6201, 0.6582, 0.9399], ["Mn", "1a", 0.1597, 0.6098, 0.621], ["I", "1a", 0.0242, 0.5047, 0.024], ["I", "1a", 0.3986, 0.8161, 0.6248], ["I", "1a", 0.4656, 0.4319, 0.3871], ["I", "1a", 0.4963, 0.05, 0.9951], ["I", "1a", 0.9095, 0.4147, 0.6179], ["I", "1a", 0.915, 0.9369, 0.5053]], "relaxed_in": "r²SCAN+U+rVV10 (U = 1.7 eV on Mn)", "starting_structure": "a calculated one from the Alexandria database"}, "ground_state": {"method": "r²SCAN+U+rVV10", "program": "dft", "energy_above_hull_meV_per_atom": 112, "magnetic_order": "ferromagnetic", "kind_of_order_is_decided_in_this_method": false}, "notes_on_the_results": {"notes": ["By Löwdin's projections, I2's p orbital along the axis of Vzz holds 1.60 electrons, and the two across it 1.92 each on average; I3's p orbital along the axis of Vzz holds 1.68 electrons, and the two across it 1.92 each on average; I5's p orbital along the axis of Vzz holds 1.59 electrons, and the two across it 1.92 each on average. These counts move charge from anions to cations, so they compare only between sites with like neighbours, and to about 0.03 electron. In our tests such counts followed large changes of a gradient, but not always those of about 10%.", "At Rb, Na1, Na2 and Mn, a coarser mesh of k-points may change the gradient by up to a quarter, or by 0.04 × 10²¹ V/m² where it is small.", "The remaining notes are on the crystal's structure and ground state.", "The magnetic order is undecided, since the lowest states are too close to rank with confidence.", "The gap depends on the order: in r²SCAN+U+rVV10 and on the same k-points, another state, with opposed spins and no net moment, has a gap of 0.24 eV.", "The electrons with a U may settle in several states, and this is the lowest that a search found in this cell.", "The crystal comes out as a metal with its U, which suits insulators: a U favours moments, and an order of charges or orbitals that would open a gap can be missed.", "Spin–orbit coupling takes the ground state's density of states at the Fermi level from 0.05 to 0.12 per eV per atom."]}, "run_times": {"this_property": ["r²SCAN+U+rVV10 single point with electric field gradients (10 atoms, 1,100 k-points, spin-polarised): 14 min on 32 vCPUs (Intel Xeon).", "r²SCAN+U+rVV10 single point with electric field gradients (10 atoms, 512 k-points, spin-polarised): 6.3 min on 16 vCPUs (Intel Xeon).", "r²SCAN+U+rVV10 single point (10 atoms, 252 k-points, spin-polarised): 3.5 min on 16 vCPUs (Intel Xeon).", "Together these used 9.9 vCPU-hours."]}}